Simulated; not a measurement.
{"formula": "AlCr3O6", "space_group": "P-3m1", "property": "magnetic ordering temperature, exchange couplings and magnons", "method": {"name": "r²SCAN linear response, with a classical Monte Carlo", "program": "The DFT code and UppASD 6.0.2"}, "notes": ["These values belong to the calculated collinear order, which may well not be the real one, and another order would have others.", "The spins are turned slightly, with all the electrons free to relax, and the energy is mapped on E = −Σ J e·e over pairs of unit vectors, so a positive J favours parallel spins.", "The response leaves out the U with which the crystal was relaxed.", "The model leaves out anisotropy, which can hold a collinear order against a small gain.", "The Curie–Weiss temperature is much rougher than an ordering temperature, and can have the wrong sign where couplings compete.", "A coupling's neighbours are the number of such pairs that an atom of its first site has, on average.", "With the same couplings, quantum spins S would have mean-field and Curie–Weiss temperatures (S + 1)/S times as large as these classical ones.", "An element's sites are numbered as they come in the structure.", "The remaining notes are on the crystal's structure and ground state.", "In our tests on oxides, the gap in r²SCAN with a U missed measured ones by 0.5 eV on average, and was about as often too wide as too narrow.", "r²SCAN+U can choose the wrong magnetic order, or give one to a crystal that really has none."], "caution": "The crystal's structure or ground state is in some doubt; see the notes after the results.", "values": {"curie_temperature_K": null, "mean_field_temperature_K": null, "curie_weiss_temperature_K": -319, "model_keeps_the_order": false, "magnon_bandwidth_meV": null, "mean_spins_with_what_they_induce_μB": {"Cr1": 2.9, "Cr2": 2.9, "Cr3": 2.96, "Cr4": 2.91}, "chief_couplings": [{"pair": "Cr2–Cr4", "distance_Å": 2.82, "neighbours": 1, "spins": "opposed", "J_meV": -8.3}, {"pair": "Cr2–Cr4", "distance_Å": 2.82, "neighbours": 2, "spins": "parallel", "J_meV": -2.3}, {"pair": "Cr4–Cr4", "distance_Å": 2.84, "neighbours": 1.33, "spins": "opposed", "J_meV": -8.4}, {"pair": "Cr4–Cr4", "distance_Å": 2.84, "neighbours": 0.667, "spins": "parallel", "J_meV": -2.8}, {"pair": "Cr4–Cr4", "distance_Å": 2.96, "neighbours": 2, "spins": "67% opposed", "J_meV": -17.5}, {"pair": "Cr3–Cr3", "distance_Å": 2.9, "neighbours": 4, "spins": "parallel", "J_meV": -7.7}, {"pair": "Cr1–Cr4", "distance_Å": 2.92, "neighbours": 6, "spins": "67% opposed", "J_meV": {"from": -26.3, "to": -18.1}}, {"pair": "Cr2–Cr3", "distance_Å": 2.93, "neighbours": 3, "spins": "opposed", "J_meV": -24.9}]}, "structure": {"cell": {"a": 5.805, "c": 14.157}, "sites": [["Al", "2c", 0, 0, 0.3726], ["Al", "2d", "1/3", "2/3", 0.046], ["Cr", "1a", 0, 0, 0], ["Cr", "2d", "1/3", "2/3", 0.6702], ["Cr", "3f", 0.5, 0, 0.5], ["Cr", "6i", 0.1701, 0.8299, 0.8324], ["O", "2c", 0, 0, 0.2441], ["O", "2d", "1/3", "2/3", 0.4355], ["O", "2d", "1/3", "2/3", 0.9184], ["O", "6i", 0.162, 0.838, 0.0817], ["O", "6i", 0.1686, 0.8314, 0.5839], ["O", "6i", 0.4816, 0.5184, 0.7581]], "relaxed_in": "r²SCAN+U (U = 1 eV on Cr)", "starting_structure": "a calculated one from the Materials Project"}, "ground_state": {"method": "r²SCAN+U", "program": "dft", "energy_above_hull_meV_per_atom": 80, "magnetic_order": "ferrimagnetic", "kind_of_order_is_decided_in_this_method": false}, "notes_on_the_results": {"notes": ["In this calculation it is an insulator. The moments on O2 (0.18 μB) and O6 (0.12 μB) count as induced, and not as spins. Induced moments are by Hirshfeld's partitioning.", "All of one atom's couplings add up to: Cr1 +61.9, Cr2 +79.9, Cr3 +15.3, Cr4 +29.2 meV. In such a sum each counts as positive where it favours this order. The model fades them out between 7 and 14 Å, and each sum is of the faded ones, though the chief couplings are given whole. Pairs that the crystal's symmetry relates have different couplings in this order, which no Heisenberg model on a rigid lattice would give. One cause may be that the order strains the cell, so that the pairs' lengths differ from those listed by up to 0.02 Å. The couplings are therefore averaged, and then add up to: Cr1 +43.2, Cr2 +71.9, Cr3 +15.3, Cr4 +21.5 meV. In the model, parallel spins lie 56 meV per spin above this order, with the structure held.", "Cooled in UppASD, the model ends in a spiral or canted state, 2.6 meV per spin below this order. That gain is 14.7% of the cooled state's energy. In that state the Cr1–Cr4 pairs at 2.92 Å that are parallel in this order have a mean cosine of −0.70, and the Cr4–Cr4 pairs at 2.96 Å that are opposed in this order have a mean cosine of −0.05. That is for the averaged couplings. With those that were calculated, a small turn lowers this order's energy.", "In a classical Monte Carlo (UppASD) it is disordered even at a twenty-fifth of the 180 K of mean field, so no ordering temperature or magnons are given.", "The response is on a k-mesh of 50 points, with a smearing of 0.05 eV.", "For Cr, Mn, Fe and Ni, r²SCAN's couplings are usually too strong (judging by Alaei et al., arXiv:2504.15764). Classical spins order too low, which partly hides that in the temperature.", "The remaining notes are on the crystal's structure and ground state.", "The magnetic order is undecided, since the lowest states are too close to rank with confidence. Its opposed Cr moments are equal, as in an antiferromagnet, and it counts as ferrimagnetic only because no symmetry relates their sites.", "In rougher runs, whose k-points may differ, another magnetic order lies only 1.2 meV per Cr above the one that is given, and has a gap in r²SCAN+U that is about 0.4 eV wider.", "In its magnetic order, a distortion shifts atoms by up to 0.02 Å, which is averaged out in the structure that is given."]}, "run_times": {"this_property": ["r²SCAN single point (40 atoms, 50 k-points, spin-polarised, light settings): 24 s on 16 vCPUs (AMD EPYC).", "r²SCAN single point with exchange couplings (40 atoms, 50 k-points, spin-polarised): 14 min on 16 vCPUs (Intel Xeon).", "UppASD, classical Heisenberg Monte Carlo temperature scan with the model's ground state (12 spins and 1,980 couplings per cell, supercells of some thousands of spins): 1.9 min on 2 vCPUs (AMD EPYC).", "Together these used 3.8 vCPU-hours."]}}